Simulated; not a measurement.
{"formula": "Ag6AlSb", "space_group": "P4/mmm", "property": "plasma frequency and Fermi velocity", "method": {"name": "r²SCAN", "program": "The DFT code and BoltzTraP2 26.3.1", "known_error": "In our tests on 28 metals, its plasma frequencies missed the measured ones by 13% in the median and were mostly too high, most of all in the magnets Fe and FeSn, at 1.7 and 2.6 times the measured."}, "notes": ["BoltzTraP2 interpolated the bands from 864 irreducible k-points. The sums over the Fermi surface are at 300 K, without spin–orbit coupling. The plasma frequency is Drude's, unscreened. All electrons are taken to have one mean free path λ, which isn't calculated. Correlations that make electrons heavier are left out."], "values": {"plasma_frequency_eV": 6.16, "rms_fermi_velocity_1e5_m_per_s": 10.1, "resistivity_times_mean_free_path_1e-16_ohm_m2": 13.9, "lowest_plasma_frequency_eV": 5.01, "highest_plasma_frequency_eV": 6.66, "resistivity_times_mean_free_path_along_best_axis_1e-16_ohm_m2": 12.0, "resistivity_times_mean_free_path_along_worst_axis_1e-16_ohm_m2": 20.0}, "structure": {"cell": {"a": 4.131, "c": 8.447}, "sites": [["Ag", "1a", 0, 0, 0], ["Ag", "1b", 0, 0, 0.5], ["Ag", "4i", 0, 0.5, 0.2332], ["Al", "1c", 0.5, 0.5, 0], ["Sb", "1d", 0.5, 0.5, 0.5]], "relaxed_in": "r²SCAN", "starting_structure": "a calculated one from the Alexandria database"}, "ground_state": {"method": "r²SCAN", "program": "dft", "energy_above_hull_meV_per_atom": 84, "magnetic_order": "none"}, "notes_on_the_results": {"notes": ["The plasma frequency is 6.66 eV in the ab plane and 5.01 along c, with a root mean square of 6.16. On their own k-mesh, these sums have 0.25 states per eV and atom at the Fermi level.", "The resistivity times λ is 12.0 × 10⁻¹⁶ Ω m² in the ab plane and 20.0 along c, with a harmonic mean of 13.9."]}, "run_times": {"this_property": ["r²SCAN single point with band energies, 2 runs (8 atoms, 294 k-points): 15 s (bands at 65 k-points) and 18 s (bands at 147 k-points) on 4 vCPUs (AMD EPYC).", "r²SCAN single point with band energies, 5 runs (8 atoms, 294 k-points): from 10 s (bands at 354 k-points) to 16 s (bands at 320 k-points) on 16 vCPUs (AMD EPYC), summing to 68 s.", "BoltzTraP2, band interpolation and Boltzmann transport, 4 runs (8 atoms, 4 bands): from 12 s (354 irreducible k-points) to 16 s (65 irreducible k-points) on 4 vCPUs (AMD EPYC), summing to 58 s.", "Together these used 24 vCPU-minutes."]}}